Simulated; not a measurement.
{"formula": "GaAlSb2", "space_group": "P-4m2", "property": "a dopant's or impurity's charge states, levels and formation energy", "of": {"defect": "Zn on Al's site"}, "series": ["Guests on Al's site in GaAlSb2 (P-4m2)", "Zn on Al's site in different crystals"], "results": {"r²SCAN+rVV10": {"method": {"name": "r²SCAN+rVV10 supercell at one k-point, searched from several starting structures in PBEsol, corrected for its size, and set against HSE06's band edges, with the energies of the states that are stable or nearly so from a larger supercell of 96 atoms at four k-points", "program": "VASP 6.6.1 for the supercells and the alignment of the band edges, and our DFT code for the host's permittivities, gap in HSE06 and competing phases, with our own scripts for the search, the relaxations and the size correction", "known_error": "As it's run here, 23 levels of single acceptors were 0.20 eV from measured ones on average, or 48% of their mean depth, and mostly too deep. It gave no value for 1 more, which may be the harder ones. The tests of the method as it's run here weren't blind: the calculation, and our rules for which values count, were refined after results on those cases had been seen, though nothing was fitted to them. With earlier builds and no larger supercell, a blind test missed our pass mark on 15 acceptors, whose depths were 0.20 eV from measured ones on average (75% of the mean depth), and mostly too large. Formation energies were checked only for 8 interstitial 3d metals in Si, and were 0.43 eV (16%) from measured ones on average, and mostly too low.", "formation_energies": "They are VASP's, all raised by 0.03 eV, which is our DFT code's difference from it on single points at a charge of −1, each with its own elements. That is because VASP's PAW files here are lighter."}, "values": {"host_band_gap_in_HSE06_eV": 1.09, "stable_charges": [0, -1], "transition_levels": [{"charges": "0/-1", "rests_on": "a hydrogen-like model with r²SCAN's band mass", "above_valence_band_eV": 0.02, "below_conduction_band_eV": 1.07, "kind": "shallow acceptor"}], "formation_energy_with_fermi_level_at_valence_band_top_eV": {"0": 0.52, "-1": 0.54}, "formation_energy_with_fermi_level_in_mid_gap_eV": -0.01, "growth_for_these_energies": {"favours_the_defect": "most", "chemical_potentials_from_elements_at_0_K_eV": {"Zn": 0.0, "Al": -0.37}, "in_equilibrium_with": ["solid ZnSb from the Materials Project", "solid AlSb from the Materials Project"]}}, "bader_charges": {"method": "Bader's partition of r²SCAN+rVV10's density in our DFT code, on VASP's structures and spins, in units of e. They are usually much smaller than formal charges.", "by_the_cell's_charge": {"−1": {"guest": 0.33, "atom_that_it_replaces": 1.84, "nearest_neighbours": [{"element": "Sb", "count": 4, "mean_charge": -0.8, "in_the_perfect_crystal": -1.12}]}}}, "second_code": {"method": "Our DFT code repeated the stable states in r²SCAN+rVV10 as single points on VASP's structures and spins, with its own PAW files and its own energies of the elements. It then searched each for a lower electronic state, with the spin free and the atoms held. The structures, the band edges, any change in a larger supercell and any hydrogen-like estimate are taken from the first calculation, so those aren't checked.", "formation_energy_from_the_elements_in_mid_gap": {"VASP_eV": 0.33, "dft_eV": 0.36, "difference_as_percent": 7.8}, "search_by_charge": {"−1": "It found no state more than 0.05 eV lower."}}}, "HSE06": {"method": {"name": "HSE06 supercell at one k-point, with the atoms relaxed from where r²SCAN+rVV10 left them after a search in PBEsol, and corrected for its size, with r²SCAN+rVV10's changes of energy in a larger supercell of 96 atoms at four k-points", "program": "Our DFT code, after the semilocal runs in VASP 6.6.1, with our own scripts for the search, the relaxations and the size correction", "known_error": "As it's run here, 22 levels of single acceptors were 0.12 eV from measured ones on average, or 29% of their mean depth. It gave no value for 2 more, which may be the harder ones. The tests of the method as it's run here weren't blind: the calculation, and our rules for which values count, were refined after results on those cases had been seen, though nothing was fitted to them."}, "values": {"host_band_gap_eV": 1.09, "stable_charges": [0, -1], "transition_levels": [{"charges": "0/-1", "rests_on": "a hydrogen-like model with r²SCAN's band mass", "above_valence_band_eV": 0.02, "below_conduction_band_eV": 1.07, "kind": "shallow acceptor"}]}}, "DD-RSH-CAM": {"method": {"name": "DD-RSH-CAM supercell at one k-point, with the atoms relaxed from where r²SCAN+rVV10 left them after a search in PBEsol, and corrected for its size, with r²SCAN+rVV10's changes of energy in a larger supercell of 96 atoms at four k-points", "program": "Our DFT code, after the semilocal runs in VASP 6.6.1, with our own scripts for the search, the relaxations and the size correction", "known_error": "As it's run here, 20 levels of single acceptors were 0.53 eV from measured ones on average, or 122% of their mean depth, and mostly too deep. We count that as a miss. It gave no value for 4 more, which may be the harder ones. The tests of the method as it's run here weren't blind: the calculation, and our rules for which values count, were refined after results on those cases had been seen, though nothing was fitted to them."}, "values": {"host_band_gap_eV": 1.16, "stable_charges": [0, -1], "transition_levels": [{"charges": "0/-1", "rests_on": "a hydrogen-like model with r²SCAN's band mass", "above_valence_band_eV": 0.02, "below_conduction_band_eV": 1.14, "kind": "shallow acceptor"}]}}}, "agreement": "The functionals r²SCAN+rVV10, HSE06 and DD-RSH-CAM agree that this defect can turn negative (an acceptor level), and that it is stable at a charge of 0 and −1. A level counts here however deep it is, and needn't dope the crystal. The one level that can be compared is (0/−1): r²SCAN+rVV10, HSE06 and DD-RSH-CAM make it shallow by the same hydrogen-like model, and differ by under 1% of the gap. These results aren't independent: the hybrids start from r²SCAN+rVV10's structures and spins, or from each other's, and try no other charge, and r²SCAN+rVV10 takes HSE06's band edges.", "formation_energy_from_the_elements_in_mid_gap": {"about": "The guest comes from its element at 0 K, and any atom that it replaces returns to its own, so no compound limits their chemical potentials. The Fermi level is in the middle of HSE06's gap, and each method has its own lowest charge there. The elements have r²SCAN's structures and magnetic orders in each method, but for weak moments and moves worth under 0.05 eV, and any change that r²SCAN found in a larger supercell is added in each. Unless it's noted otherwise, the r²SCAN and rev-vdW-DF2 values are VASP's, shifted by our DFT code's difference from it on single points in r²SCAN. The HSE06 value comes from the same code and supercells as its levels, with no dispersion forces. The rev-vdW-DF2 value comes from single points in VASP on r²SCAN's structures and spins, at each charge within 0.5 eV of the lowest in r²SCAN. HSE06's and rev-vdW-DF2's formation energies haven't been checked against measurements.", "r²SCAN+rVV10": {"program": "VASP, shifted towards our DFT code", "charge": -1, "energy_eV": 0.36}, "HSE06": {"program": "our DFT code", "charge": -1, "energy_eV": 0.31, "by_charge_with_fermi_level_at_valence_band_top_eV": {"−1": 0.86}}, "rev-vdW-DF2": {"program": "VASP, shifted towards our DFT code", "charge": -1, "energy_eV": 0.31}, "agreement": {"on_the_sign": "they agree", "spread_eV": 0.05, "spread_as_percent_of_the_mean_size": 15}}, "explaining_quantities": {"about": "These are for the first supercell, and the charges that came out stable, except those whose energy is only an estimate. Each functional relaxes from the last one's structure, and stops once it's predicted to gain under 8 meV more (16 in r²SCAN, after its first step), so distances may be a few hundredths of an Å off its own minimum, or still the last one's. One k-point can split bonds that should be equal, by as much as 6% for a soft centre in a narrow gap, and so a splitting of that size doesn't show a real distortion. A guest's move off its site may be false too. Orbitals are Kohn–Sham ones at the supercell's one k-point, which misses the band edges, and count from that functional's own valence-band top with no correction for the cell's charge, so they aren't transition levels. The nearest atoms needn't all be bonded.", "host_band_edges_on_r²SCAN+rVV10's_structure_with_the_mean_potentials_aligned": {"r²SCAN+rVV10": {"valence_band_top_eV": 0.0, "conduction_band_bottom_eV": 0.73}, "HSE06": {"valence_band_top_eV": -0.23, "conduction_band_bottom_eV": 0.86}}, "host_static_permittivity_in_r²SCAN_principal_values": [13.6, 13.6, 13.6], "r²SCAN+rVV10": {"moments_and_shares": "within VASP's atomic spheres", "nearest_atoms_of_the_replaced_atom_Å": {"Sb": [2.66, 2.66, 2.66, 2.66]}, "by_charge": {"-1": {"no_atom_moved_in_this_functional": true, "nearest_atoms_Å": {"Sb": [2.6, 2.6, 2.6, 2.61]}, "guest_off_its_site_Å": 0.01, "largest_move_of_a_host_atom_Å": 0.06, "the_cell's_moment_μB": 0, "highest_filled_orbital": {"eV": -0.04, "percent_on_the_guest": 3}, "lowest_empty_orbital": {"eV": 1.52, "percent_on_the_guest": 1}}}}, "HSE06": {"moments_and_shares": "Hirshfeld's and Voronoi's, in our DFT code", "nearest_atoms_of_the_replaced_atom_Å": {"Sb": [2.65, 2.65, 2.66, 2.66]}, "by_charge": {"-1": {"nearest_atoms_Å": {"Sb": [2.62, 2.62, 2.63, 2.63]}, "guest_off_its_site_Å": 0.01, "largest_move_of_a_host_atom_Å": 0.04, "the_cell's_moment_μB": 0, "highest_filled_orbital": {"eV": -0.07, "percent_on_the_guest": 3}, "lowest_empty_orbital": {"eV": 1.89, "percent_on_the_guest": 1}}}}, "DD-RSH-CAM": {"moments_and_shares": "Hirshfeld's and Voronoi's, in our DFT code", "nearest_atoms_of_the_replaced_atom_Å": {"Sb": [2.65, 2.65, 2.65, 2.65]}, "by_charge": {"-1": {"nearest_atoms_Å": {"Sb": [2.64, 2.64, 2.64, 2.64]}, "guest_off_its_site_Å": 0.01, "largest_move_of_a_host_atom_Å": 0.04, "the_cell's_moment_μB": 0, "highest_filled_orbital": {"eV": -0.06, "percent_on_the_guest": 3}, "lowest_empty_orbital": {"eV": 1.89, "percent_on_the_guest": 1}}}}}, "structure": {"host": {"relaxed_in": "r²SCAN+rVV10", "relaxed_by": "our DFT code", "cell": {"a": 4.338, "c": 6.129}, "sites": [["Ga", "1a", 0, 0, 0], ["Al", "1c", 0.5, 0.5, 0.5], ["Sb", "2g", 0, 0.5, 0.2487]], "starting_structure": "an ordered model of a disordered alloy, made by putting other elements into a structure from the Materials Project or the Crystallography Open Database and relaxing it with the learned potential PET-OMat"}, "defect_in_r²SCAN+rVV10": {"supercell_vectors_Å": [[-4.338, -8.677, -6.129], [4.338, -8.677, 6.129], [-8.677, 4.338, 6.129]], "the_16_nearest_atoms_from_the_guest_by_charge_Å": {"-1": [["Sb", 0.0, -2.13, 1.49], ["Sb", 0.0, 2.13, 1.49], ["Sb", -2.12, 0.0, -1.51], ["Sb", 2.12, 0.0, -1.51], ["Ga", 2.13, -2.18, 3.04], ["Ga", -2.13, 2.19, 3.04], ["Ga", -2.14, -2.17, 3.05], ["Ga", -2.18, 2.14, -3.05], ["Ga", -2.19, -2.13, -3.05], ["Ga", 2.13, 2.19, 3.05], ["Ga", 2.19, -2.14, -3.05], ["Ga", 2.18, 2.14, -3.05], ["Al", -4.32, 0.01, -0.03], ["Al", 4.32, 0.01, -0.03], ["Al", 0.0, -4.32, 0.02], ["Al", -0.01, 4.32, 0.02]]}}}, "notes": {"on all the methods": ["Charges from +1 to −1 were calculated, in a supercell of 48 atoms whose images lie 11.5 Å apart. There, at one mean-value k-point, away from Γ, VASP relaxed 13 defect structures with PBEsol, and then, with r²SCAN+rVV10, the best at each charge that the defect held. A relaxation stops, often at its first step in the second functional, once it is predicted to gain under 4 meV more in the first or 8 meV in the second (16 after its first step), and that gain is counted. One that runs out of steps may have up to 50 meV left. The size correction (after Kumagai and Oba) uses a static permittivity of 13.6. Of the structures in PBEsol, 4 began from random distortions, at a charge of −1. Where PBEsol left other forms near the best there, the lowest few were relaxed in r²SCAN+rVV10 too. That stage found no clearly lower state that is counted.", "Only the nearest neighbours are listed, so longer bonds may be left out.", "Every value leaves out spin–orbit coupling, which in r²SCAN+rVV10 narrows the host's gap by 0.21 eV (28%).", "The host was relaxed with its symmetry kept. On a coarser k-mesh that both codes took, VASP's gap with the supercell's PAW files differs from our DFT code's in HSE06 by +0.032 eV (+2.9%), and in DD-RSH-CAM by +0.132 eV (+11.2%). The conduction-band bottom is set by our DFT code's gap, so depths below it from VASP's cells would change by as much against VASP's own.", "DD-RSH-CAM's share of exact exchange comes from the electronic permittivity in r²SCAN, and wasn't made self-consistent. Fitted to the screening in the random-phase approximation on r²SCAN's bands, its inverse range is 1.15 Å⁻¹.", "The search can still miss a lower structure. In 91 settled defects of a random sample, twelve further random starting structures at each charge that they held lowered the least energy at some Fermi level by over 0.1 eV in 11, in r²SCAN's first supercell. The median of those falls was 0.4 eV (17% of the gap), and the largest 1.9 eV. Counting unstable charges too, 27 of 424 states fell by over 0.1 eV. This record's values include no such further random structures.", "To scale any error here, 0.1 eV is 9.1% of this crystal's gap in HSE06. The tests and other runs of ours that the methods' notes cite mostly used earlier builds of the programs."], "on r²SCAN+rVV10": ["Aligned by the mean electrostatic potential, HSE06's valence-band top lies 0.23 eV below r²SCAN+rVV10's, and its conduction-band bottom 0.13 eV above r²SCAN+rVV10's, whose gap is 0.73 eV with the supercell's settings. Unless it is said below, a deep level stays put while those edges move, so its depth changes by that edge's shift.", "With r²SCAN+rVV10, VASP also relaxed the states that are stable or nearly so in a larger supercell, of 96 atoms whose images lie 15.0 Å apart, and corrected them likewise. That changed their energies by −0.02 eV at −1. In that cell they and the perfect crystal were last relaxed with four k-points in place of one, which by itself changed their energies by up to 0.01 eV. The results include those changes, while the structures are the first cell's. Any other charge takes the change of the nearest one that was repeated. Counting from the valence-band top, the first cell alone gave (0/−1) shallow, about 0.022 eV from the valence-band top by a hydrogen-like model.", "The level (0/−1) is shallow: no deeper state of its hole was found by a search that began in PBEsol, and a hydrogen-like model with a calculated band mass of 0.3 free-electron masses binds it by roughly 0.022 eV.", "At a charge of −1, it has 4 Sb at 2.60 Å, where Al had 4 Sb at 2.66 Å.", "These energies put the crystal 4 meV per atom above its competing phases of other formulas, which is within the functional's error, so it is taken as level with them, which narrows the chemical potentials' range or fixes them.", "With the Fermi level less than 0.55 eV below the conduction-band bottom its energy is below zero, so it would form until it had pushed the Fermi level back.", "The chemical potentials rest on energies at 0 K in r²SCAN+rVV10, by our DFT code, of the elements, the host and any competing phases, each relaxed within its symmetry and searched for lower magnetic states in small cells. Those phases were picked from lists of known and predicted crystals by earlier calculations and learned potentials' estimates, so one may have been missed. Unmeasured cells that seem to be only the host with a little of the guest weren't counted.", "The formation energy depends only on the difference between the two chemical potentials, and other pairs may give the same."], "on HSE06": ["Our DFT code then relaxed the perfect cell and two of the defect's structures in HSE06, on the same lattice but without dispersion forces. The perfect cell's atoms moved by up to 0.01 Å, which gained 0.00 eV, and the defect's structures were given the same moves beforehand. The valence-band top and the gap of 1.09 eV are HSE06's by our DFT code for the crystal's own cell, whose atoms were relaxed likewise, but on a k-mesh and with its symmetry kept. That hardly changed the gap.", "At each structure's end our DFT code searched for a lower electronic state, with the net spin free. The atoms were held in that search, so it can miss a state that is lower only once they have moved. For the states that count it found none more than 0.03 eV lower.", "With r²SCAN+rVV10, VASP also relaxed the states that are stable or nearly so in a larger supercell, of 96 atoms whose images lie 15.0 Å apart, and corrected them likewise. That changed their energies by −0.02 eV at −1. In that cell they and the perfect crystal were last relaxed with four k-points in place of one, which by itself changed their energies by up to 0.01 eV. HSE06 wasn't run in that cell, and its energies at those charges are given the same changes. Any other charge takes the change of the nearest one that was repeated.", "As the Fermi level rises through the gap, the defect's charge goes from 0 to −1. (0/−1) is shallow: no deeper state of its hole was found, and a hydrogen-like model with a calculated band mass of 0.3 free-electron masses binds it by roughly 0.022 eV. No positive state was found to be stable in the gap.", "Counting from the valence-band top, the study from r²SCAN+rVV10's energies, in the same gap, has (0/−1) shallow, about 0.022 eV from the valence-band top by a hydrogen-like model.", "At a charge of −1, it has 4 Sb at 2.63 Å, where Al had 4 Sb at 2.66 Å.", "In HSE06 some of the charge is in a band at a charge of 0, so that state is left out.", "The defect's own relaxation in HSE06 gained 0.01 eV at −1.", "These further numbers aren't settled. A state at a charge of 0 isn't counted, since some of the charge is in a band. If it is counted, then by HSE06's own states, at 0 and −1, (0/−1) lies 0.13 eV above the valence-band top. The energy of so spread a hole depends on the cell. At its one k-point, the perfect crystal's highest filled level lies 0.19 eV below the valence-band top, and the hole gains up to 0.09 eV by exchange with itself.", "A shallow level's depth isn't the hybrid's own, since the model takes the mass and permittivity that the study in r²SCAN used."], "on DD-RSH-CAM": ["Our DFT code then relaxed the perfect cell and two of the defect's structures in DD-RSH-CAM, on the same lattice but without dispersion forces. The perfect cell's atoms moved by up to 0.02 Å, which gained 0.02 eV, and the defect's structures were given the same moves beforehand. The valence-band top and the gap of 1.16 eV are DD-RSH-CAM's by our DFT code for the crystal's own cell, whose atoms were relaxed likewise, but on a k-mesh and with its symmetry kept. That narrowed the gap by 0.01 eV. DD-RSH-CAM's share of exact exchange falls from 100% at short range to 8% at long range, which is the inverse of the crystal's electronic permittivity, and is half way between at 0.4 Å.", "At each structure's end our DFT code searched for a lower electronic state, with the net spin free. The atoms were held in that search, so it can miss a state that is lower only once they have moved. For the states that count it found none more than 0.03 eV lower.", "With r²SCAN+rVV10, VASP also relaxed the states that are stable or nearly so in a larger supercell, of 96 atoms whose images lie 15.0 Å apart, and corrected them likewise. That changed their energies by −0.02 eV at −1. In that cell they and the perfect crystal were last relaxed with four k-points in place of one, which by itself changed their energies by up to 0.01 eV. DD-RSH-CAM wasn't run in that cell, and its energies at those charges are given the same changes. Any other charge takes the change of the nearest one that was repeated.", "As the Fermi level rises through the gap, the defect's charge goes from 0 to −1. (0/−1) is shallow: no deeper state of its hole was found, and a hydrogen-like model with a calculated band mass of 0.3 free-electron masses binds it by roughly 0.022 eV. No positive state was found to be stable in the gap.", "Counting from the valence-band top, the study from r²SCAN+rVV10's energies, in HSE06's gap of 1.1 eV, has (0/−1) shallow, about 0.022 eV from the valence-band top by a hydrogen-like model.", "At a charge of −1, it has 4 Sb at 2.64 Å, where Al had 4 Sb at 2.65 Å.", "In DD-RSH-CAM some of the charge is in a band at a charge of 0, so that state is left out.", "The defect's own relaxation in DD-RSH-CAM gained 0.04 eV at −1.", "These further numbers aren't settled. A state at a charge of 0 isn't counted, since some of the charge is in a band. If it is counted, then by DD-RSH-CAM's own states, at 0 and −1, (0/−1) lies 0.19 eV above the valence-band top. The energy of so spread a hole depends on the cell. At its one k-point, the perfect crystal's highest filled level lies 0.19 eV below the valence-band top, and the hole gains up to 0.14 eV by exchange with itself.", "A shallow level's depth isn't the hybrid's own, since the model takes the mass and permittivity that the study in r²SCAN used."]}, "run_times": ["HSE06 single point, with a search for lower states, in our DFT code (48 atoms): 128 s on 8 vCPUs (AMD EPYC).", "HSE06 relaxation, with a search for lower states, in our DFT code, 3 runs (48 atoms): 73 to 279 s each on 8 vCPUs (AMD EPYC, Intel Xeon).", "HSE06 band edges of the host in our DFT code (4 atoms): 7 s on 16 vCPUs (AMD EPYC).", "HSE06 relaxation of the host's own cell in our DFT code (4 atoms): 20 s on 8 vCPUs (Intel Xeon).", "HSE06 band edges of the host in our DFT code (4 atoms): 28 s on 8 vCPUs (Intel Xeon).", "DD-RSH-CAM single point, with a search for lower states, in our DFT code (48 atoms): 149 s on 8 vCPUs (AMD EPYC).", "DD-RSH-CAM relaxation, with a search for lower states, in our DFT code, 3 runs (48 atoms): 109 to 595 s each on 8 vCPUs (AMD EPYC, Intel Xeon).", "DD-RSH-CAM band edges of the host in our DFT code (4 atoms): 7 s on 16 vCPUs (AMD EPYC).", "DD-RSH-CAM relaxation of the host's own cell in our DFT code (4 atoms): 11 s on 8 vCPUs (AMD EPYC).", "DD-RSH-CAM band edges of the host in our DFT code (4 atoms): 43 s on 8 vCPUs (Intel Xeon).", "HSE06 single point of a reference in our DFT code, 2 runs (1 to 2 atoms): 11 to 15 s each on 8 vCPUs (AMD EPYC).", "r²SCAN+rVV10 single point, with a search for lower states, in our DFT code, 2 runs (48 atoms): 40 to 51 s each on 8 vCPUs (AMD EPYC).", "r²SCAN+rVV10 single point of a reference in our DFT code, 2 runs (1 to 2 atoms): 4 to 6 s each on 8 vCPUs (AMD EPYC)."]}